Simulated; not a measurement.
{"material": "amorphous Nb₁₁Te₈₉ oxide", "nominal_atomic_percent": {"Nb": 3.6, "O": 67.27, "Te": 29.13}, "how_its_cells_were_made": "The learned potential PET-MAD-S 1.6 cooled 6 melts of about 100 atoms (starting temperature 2500 to 2900 K) at 55 to 65 K/ps, with its pressure corrected to DFT's, to 45% of their starting temperature, and then to 300 K in a few ps. VASP, in r²SCAN+rVV10 without spin, then relaxed each glass's atoms and volume at 0 K. Springs kept the hot anions from pairing. So fast a quench leaves more disorder than a real glass has, and the composition may really crystallise or unmix.", "cell": "Number 4 of 6. One cell's values scatter about the glass's.", "atoms_in_the_cell": {"Nb": 2, "O": 65, "Te": 30}, "structure": {"method": "A learned potential's quench, last relaxed in r²SCAN+rVV10 by our DFT code.", "cubic_cell_side_angstrom": 11.563, "positions_angstrom": {"Nb": [[10.28, 8.06, 3.02], [3.71, 2.46, 0.6]], "O": [[7.33, 4.87, 2.29], [2.02, 9.97, 5.63], [4.52, 3.59, 10.77], [3.05, 3.97, 1.77], [1.81, 1.34, 6.17], [3.82, 11.53, 7.38], [4.44, 9.05, 2.83], [2.23, 6.63, 8.45], [1.47, 4.22, 9.87], [4.98, 1.12, 0.52], [7.68, 10.9, 11.01], [11.56, 0.68, 0.05], [4.69, 7.88, 9.33], [10.58, 7.09, 4.6], [6.5, 10.71, 7.92], [8.94, 9.53, 8.47], [11.22, 2.41, 1.81], [3.44, 5.87, 11.18], [4.57, 9.85, 5.47], [10.05, 4.97, 9.52], [4.36, 6.29, 2.48], [11.32, 0.03, 5.0], [1.44, 10.25, 0.68], [9.14, 4.07, 6.92], [11.32, 4.37, 5.31], [2.65, 1.81, 10.49], [0.11, 9.28, 3.58], [6.3, 1.76, 6.75], [5.99, 7.71, 4.76], [7.04, 4.44, 11.06], [5.75, 6.56, 0.23], [6.24, 5.29, 7.41], [1.9, 6.91, 1.56], [5.77, 9.5, 0.66], [4.09, 7.44, 6.67], [0.31, 6.62, 10.62], [9.03, 1.58, 11.5], [9.29, 9.41, 2.03], [2.15, 8.87, 10.12], [8.32, 7.26, 3.08], [0.93, 2.64, 3.95], [9.58, 2.32, 8.99], [2.56, 10.98, 2.99], [10.86, 7.1, 1.48], [0.01, 5.05, 2.81], [5.01, 10.93, 9.91], [8.15, 6.83, 8.73], [10.96, 7.58, 8.35], [8.87, 0.13, 6.9], [2.54, 5.08, 4.25], [8.12, 6.78, 5.92], [9.56, 4.18, 0.83], [5.44, 0.04, 2.82], [0.74, 1.87, 8.59], [6.55, 2.16, 4.0], [10.93, 9.61, 10.37], [5.07, 2.87, 2.11], [9.0, 4.97, 4.47], [0.19, 10.95, 7.48], [7.01, 11.23, 5.19], [3.54, 2.75, 4.47], [9.1, 9.59, 4.59], [7.14, 1.39, 9.4], [2.32, 1.37, 1.39], [8.25, 0.29, 2.88]], "Te": [[6.76, 7.02, 7.4], [3.84, 7.22, 0.92], [9.67, 8.2, 9.57], [7.9, 10.11, 6.66], [4.17, 8.1, 4.79], [0.0, 1.1, 6.81], [8.77, 0.56, 9.86], [4.17, 4.38, 3.29], [10.02, 5.71, 5.98], [7.35, 6.0, 4.08], [0.08, 9.82, 5.5], [5.48, 0.71, 8.45], [0.45, 5.84, 8.91], [3.2, 8.29, 8.29], [1.08, 10.4, 10.32], [3.38, 11.4, 5.54], [7.64, 1.49, 5.47], [10.8, 3.5, 3.49], [7.87, 10.05, 3.18], [8.15, 5.43, 0.68], [0.99, 0.14, 1.91], [4.13, 10.56, 1.79], [6.51, 1.53, 2.13], [0.58, 5.74, 0.95], [2.01, 3.53, 5.29], [8.65, 3.98, 8.74], [2.33, 2.8, 8.97], [5.22, 5.34, 10.4], [6.32, 9.65, 10.47], [10.76, 2.46, 11.55]]}}, "density": {"method": "The volume that VASP's r²SCAN+rVV10 gave after the learned potential's quench.", "known_error": "It was 4% from the measured density (root mean square) in 45 oxide glasses and dense films.", "g_per_cm3": 5.43}, "thermal_conductivity": {"method": "Calculated by the harmonic theory of Allen and Feldman, in r²SCAN+rVV10 without spin, by our plane-wave PAW DFT code. That relaxed the cell's atoms again at its volume, to 0.003 eV/Å, and found its force constants by perturbation theory, at 500 eV and Γ. They were interpolated to 4×4×4 wavevectors, with the long-ranged forces of the Born charges. A mode's diffusivity sums its couplings to the others by the heat flux, and we gave that sum's delta function a Gaussian's standard deviation of 0.95 meV, which is four spacings of the lower half of the modes. The modes have Bose–Einstein statistics, and the structure is frozen at every temperature. Anharmonicity, the long free paths of sound waves, any electrons' heat and a film's interfaces are left out.", "known_error": "It usually reads low, and it failed its check on films. For about 55 bulk oxide glasses at room temperature, it gave a median 0.8 of the measured value, and 0.65 to 1.1 for eight in ten. About a quarter of those were measured as diffusivities, which we multiplied by our own heat capacities. For 19 oxide and nitride films the median was 0.8 too, but that range was 0.5 to 1.6, and it predicted the changes between one laboratory's films no better than assuming none. In–Zn and In–Ga–Zn oxides read 0.45 to 0.75, and no oxide of Hf or Zr could be checked. Other temperatures are nearly unchecked, and the cold values can be much lower still, as Si₃N₄'s was at 100 K.", "at_300_k_w_per_m_k": 0.486, "along_x_y_and_z_at_300_k_w_per_m_k": [0.497, 0.467, 0.493], "by_temperature_w_per_m_k": {"100 K": 0.274, "150 K": 0.355, "200 K": 0.412, "250 K": 0.455, "300 K": 0.486, "400 K": 0.526, "500 K": 0.548, "600 K": 0.562}}, "dielectric_response": {"method": "Perturbation theory in r²SCAN+rVV10 by our DFT code, on a shifted 2×2×2 mesh, with the ions' part from the harmonic modes at Γ. One soft mode can dominate that part in a cell.", "known_error": "These weren't themselves checked against measurements. In 356 oxide cells both constants were a median 2% above those of a method in VASP, whose static constant erred by about 25% against measured oxides. That one was 1.6 to 1.8 times too high for five of nine films with much La or Zr, and only 0.4 to 0.6 of the four highest measured constants, those of Nb₂O₅, SrTa₂O₆, LaLuO₃ and a bismuth borate.", "electronic_dielectric_constant": 4.53, "static_dielectric_constant": 23.6, "mean_born_charges_e": {"Nb": 6.01, "O": -2.22, "Te": 4.41}}, "run_times": ["r²SCAN+rVV10 relaxation, perturbation theory with a field and Allen–Feldman sums in our DFT code (97 atoms): 717 s on 16 vCPUs (AMD EPYC)."]}